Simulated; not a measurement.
{"step": "SiCl2* → SiCl* + Cl*", "covered_by": "Cl*, 4 in the cell, or 3.5 a nm²", "face": "NiSi(111)", "about": "Part of a network of reactions for the thermal atomic layer deposition of NiSi on itself. The slab was cut from the crystal at rev-vdW-DF2's lattice (a = 5.156, b = 3.364, c = 5.600 Å), and is 8.2 Å thick, with its lowest 57% of atoms held and Ni and Si outermost. In rev-vdW-DF2 it had the lowest surface energy, by only 1 to 3%, of 39 endings of 9 low-index faces that aren't polar, each in its smallest cell, at chemical potentials midway between those of the film's equilibria with its two neighbouring solids. In rev-vdW-DF2's tests of this slab with Cl, CO and an adatom, a finer k-mesh than the energies' moved an energy of adsorption by up to 0.01 eV (0.8%), a wider cell (where the site was the same) by 0.009 eV (0.7%), and more held layers by 0.03 eV (2.3%), where the percentages are of those energies' mean size.", "method": "Plane-wave PAW DFT in our DFT code. rev-vdW-DF2 made the structures and vibrations, from starts that learned potentials proposed, and r²SCAN+rVV10, optB88-vdW and RPBE are single points on those structures. optB88-vdW is close kin to rev-vdW-DF2, so their agreement shows little. RPBE has no dispersion, so it binds large fragments too weakly, to the slab and to each other. A star marks what is adsorbed. Energies are electronic, with no zero-point energy unless they say so. PET-MAD ran with D3 dispersion. The slab is Ni42Si48, with its lowest 51 atoms held, in a cell of 1.16 nm² by 25 Å, with a dipole correction. Its k-mesh is 2×2 shifted for structures and 3×3 shifted for energies, which are extrapolated from a Gaussian smearing of 0.2 eV. Each energy had a search for lower electronic states. rev-vdW-DF2's also tested for a magnet, and the other methods have spin only where it found one. In a bond or a structure the slab's atoms are marked (s) and the layer's (l), and z is from the slab's highest atom under the layer alone. Atoms count as bonded within 1.22 times the sum of their covalent radii plus 0.1 Å, and hollows of different stacking aren't told apart. Wavenumbers are with the slab held still, so by the reduced mass the stretch of a bond to one of its atoms is too low, by up to about half where that atom is much the lighter. The layer is held still too, so the stretch of a heavy atom's bond to one of its light atoms can be several times too low. The layer's copies are spectators, and whatever the equation names is added to them. Every structure has that same count, which stay whole on the slab but are arranged anew, and its energy is taken against the layer alone, as its own search arranged it, which needn't be the lowest way. What is added can squeeze the spectators into the rest of a small cell, which can cost more than on a wide face at this coverage. Only a metal atom that is added, bare or in a complex, may bond to spectators, and not if one of its ligands is their like. Any other bond to one counts as another species, and so as another step. Whether such a layer would form, or last at a process's temperature, isn't tested here. Each reactant and product is at its lowest found, in a cell of its own with the whole layer.", "the_layer_alone_in_rev-vdW-DF2": {"copies_by_their_bonds": {"Cl to 1 Si": 4}}, "search": "The learned potential PET-MAD began 18 scans and 40 guesses with the bonds half made, tried tops in 64 further arrangements of the spectators, and refined the lowest. DFT tried 4 of its lowest paths, and a lower one may exist. Moves between sites, of the spectators too, are taken to be faster than the step.", "known_errors": ["Against 15 barriers of small molecules on Ru, Rh, Ir and NiAl, derived from measurements (three are those of functionals that match molecular beams, one of them RPBE), the mean absolute error was 0.41 eV (46% of the mean size) in rev-vdW-DF2, 0.50 (55%) in r²SCAN+rVV10, 0.35 (39%) in optB88-vdW and 0.16 (18%) in RPBE. On average rev-vdW-DF2 put the 7 from the gas 0.56 eV (77%) too low, the 5 splittings on the surface 0.29 eV (31%) too low and the 3 recombinations 0.28 eV (22%) too high. In rev-vdW-DF2, 29 differences between them of over 0.2 eV (0.87 on average) were 58% off, and 86% had the right sign. So rev-vdW-DF2 missed our pass mark (0.2 eV and 25%, with differences under 50% off and 85% right in sign). RPBE met it. Trends between faces are barely tested. No measured case had a halogen, a precursor or a large ligand, or was on Mo or a silicide.", "That check is of clean faces. Among spectators only two values were checked, water's binding among O on Ru and CO's barrier to burning among O on Rh (with 0.44 of a layer, against the measured 0.5), and the mean absolute error was 0.18 eV (20% of the mean size) in rev-vdW-DF2, 0.33 (37%) in r²SCAN+rVV10, 0.18 (21%) in optB88-vdW and 0.27 (30%) in RPBE. These are too few for a pass.", "A lower arrangement may exist. A fragment that is no step's reactant has seldom had such a start.", "Of 161 random states and tops on covered faces, a search twice as long from another seed found one lower by over 0.1 eV for 29 (18%), by 1.12 eV at most, and only a higher one for 25. It found one for 1 of the 2 that had none.", "In 14 random cases with no spin in the narrower cells, VASP's r²SCAN+rVV10 gave the saddles' heights over their two ends within 0.008 eV of this program's on average (1.0% of their mean size), and 0.04 eV at worst."], "outcome": "The top is a saddle that was converged on DFT's forces, with a negative curvature along its mode. DFT relaxations from its two sides gave the structures before and after it. Those could stop at 0.05 eV/Å, so either may be a shelf and no true minimum.", "top_above_the_reactants_eV": {"covered": {"rev-vdW-DF2": 0.27, "r²SCAN+rVV10": 0.17, "optB88-vdW": 0.28, "RPBE": 0.32, "range": "0.15 eV, 58% of their mean size (0.11 eV without RPBE)"}, "clean": {"rev-vdW-DF2": 0.35, "r²SCAN+rVV10": 0.34, "optB88-vdW": 0.46, "RPBE": 0.54}}, "top_above_the_free_molecule_eV": {"covered": {"rev-vdW-DF2": -1.58, "r²SCAN+rVV10": -2.09, "optB88-vdW": -1.5, "RPBE": -0.59, "range": "1.50 eV, 104% of their mean size (0.59 eV without RPBE)", "signs": "agree"}, "clean": {"rev-vdW-DF2": -2.05, "r²SCAN+rVV10": -2.46, "optB88-vdW": -1.94, "RPBE": -1.25}}, "top_above_the_products_eV": {"covered": {"rev-vdW-DF2": 0.83, "r²SCAN+rVV10": 0.88, "optB88-vdW": 0.85, "RPBE": 0.9, "range": "0.07 eV, 8% of their mean size (0.05 eV without RPBE)"}, "clean": {"rev-vdW-DF2": 1.19, "r²SCAN+rVV10": 1.4, "optB88-vdW": 1.2, "RPBE": 1.32}}, "reaction_energy_eV": {"covered": {"rev-vdW-DF2": -0.57, "r²SCAN+rVV10": -0.71, "optB88-vdW": -0.57, "RPBE": -0.58, "range": "0.14 eV, 23% of their mean size (0.14 eV without RPBE)", "signs": "agree"}, "clean": {"rev-vdW-DF2": -0.84, "r²SCAN+rVV10": -1.06, "optB88-vdW": -0.74, "RPBE": -0.78}}, "rise_of_the_top_from_the_clean_face_eV": {"rev-vdW-DF2": 0.47, "r²SCAN+rVV10": 0.37, "optB88-vdW": 0.44, "RPBE": 0.66, "range": "0.29 eV, 60% of their mean size (0.10 eV without RPBE)", "signs": "agree"}, "rates": {"about": "By transition-state theory, at kT/h over the highest in free energy of the top and the two sides, with no tunnelling, diffusion or count of equivalent paths. Where two fragments meet, a constant is per site, and is to be multiplied by both coverages. The adsorbate's atoms vibrate harmonically on a rigid slab, with imaginary modes and those under 50 cm⁻¹ raised to that, which understates the entropy of what is loosely bound. They leave out the layer's own vibrations and the entropy of its arrangements.", "°C": [200, 300, 400], "forward": {"rev-vdW-DF2_zero_point_change_to_the_top_eV": -0.01, "rev-vdW-DF2_prefactor_over_the_top_at_300_°C_per_s": "2.2e+12", "log10_rate_constant_per_s": {"rev-vdW-DF2": [9.6, 10.1, 10.4], "r²SCAN+rVV10": [10.6, 10.9, 11.2], "optB88-vdW": [9.4, 9.9, 10.3], "RPBE": [9.0, 9.6, 10.0], "range": [1.6, 1.3, 1.2], "range_without_RPBE": [1.2, 1.0, 0.9]}}, "backward": {"rev-vdW-DF2_zero_point_change_to_the_top_eV": 0.0, "rev-vdW-DF2_prefactor_over_the_top_at_300_°C_per_s": "1.8e+12", "log10_rate_constant_per_s": {"rev-vdW-DF2": [3.4, 5.0, 6.1], "r²SCAN+rVV10": [2.9, 4.6, 5.7], "optB88-vdW": [3.3, 4.8, 5.9], "RPBE": [2.7, 4.4, 5.5], "range": [0.7, 0.6, 0.6], "range_without_RPBE": [0.5, 0.4, 0.4]}}, "from_the_gas": {"about": "Of an ideal gas that is trapped at every collision, and then either leaves or takes this step, on 15 sites a nm². It assumes a free way to where the path begins, which may be a ready hole in the layer, so the real chance may be orders of magnitude lower.", "collisions_per_site_and_s_at_10_Pa": [8100.0, 7400.0, 6800.0], "log10_chance_per_collision_if_the_way_in_is_free": {"rev-vdW-DF2": [0.0, 0.0, 0.0], "r²SCAN+rVV10": [0.0, 0.0, 0.0], "optB88-vdW": [0.0, 0.0, 0.0], "RPBE": [-0.1, -0.6, -1.1], "range": [0.1, 0.6, 1.1], "range_without_RPBE": [0.0, 0.0, 0.0]}}}, "in_rev-vdW-DF2": {"apart": {"SiCl2*": "Si to 1 Ni and 3 Si", "Cl*": "Cl to 1 Si", "SiCl*": "Si to 1 Ni and 3 Si"}, "along_the_path": {"before": {"eV_against_the_top_on_the_structures_mesh": -0.14, "parting_Si2–Cl3_Å": 2.37, "bonded": "Si to 2 Ni and 1 Si; Cl to 1 Si"}, "top": {"eV_against_the_top_on_the_structures_mesh": 0.0, "parting_Si2–Cl3_Å": 3.32, "bonded": "Si to 2 Ni and 2 Si; Cl to 1 Si"}, "after": {"eV_against_the_top_on_the_structures_mesh": -0.09, "parting_Si2–Cl3_Å": 3.73, "bonded": "Si to 2 Ni and 2 Si; Cl to 1 Si"}}, "at_the_top": {"bonds_to_the_slab_Å": {"Si2–Ni(s)": [2.18, 2.29], "Si2–Si(s)": [2.35, 2.87], "Cl3–Si(s)": [2.1]}, "own_bonds_Å": {"Cl1–Si2": 2.04}, "bader_charge_e": -0.39, "bader_charges_e": {"Cl1": -0.7, "Si2": 1.03, "Cl3": -0.72}, "work_function_eV": {"the_layer_alone": 5.4, "with_it": 5.38}, "wavenumbers_cm-1": "68 70 99 133 146 208 255 309 591", "to_the_nearest_spectators_Å": ["Cl3–Cl(l) 3.40", "Cl3–Cl(l) 3.45", "Si2–Cl(l) 3.67"], "structure_Å": "Cl1 0.00 0.00 3.14; Si2 0.05 -0.04 1.10; Cl3 2.51 -2.16 1.80; Ni(s) -0.48 -1.14 -0.71; Si(s) 1.76 0.52 -0.42; Si(s) -2.28 1.01 -0.22; Ni(s) -0.13 1.72 -0.35; Si(s) 3.19 -2.35 -0.18; Cl(l) 2.45 -5.55 2.04; Cl(l) 4.37 0.74 2.07; Cl(l) -2.68 -2.31 2.03"}}, "doubts": ["The barrier to getting through the layer from the gas has no estimate here, and may be what limits this step.", "Some of these results are doubtful; see the notes after them."], "notes_on_the_results": {"doubts": ["On a rigid slab the saddle has no imaginary mode, so its lowest one is left out of the rates.", "The top, with the layer, moves an atom of the slab by about 0.91 Å, so it doesn't simply lie on the face as that was cut."]}, "run_times": ["a search for a fragment's layers with the learned potential PET-MAD (106 atoms): 2,197 s on 16 vCPUs (AMD EPYC).", "anneals by molecular dynamics, and relaxations with a learned potential, and not DFT (94 atoms): 143 s on one shared H100.", "relaxations with a learned potential, and not DFT (94 atoms): 1 s on one shared H100.", "rev-vdW-DF2 relaxation of a slab in our DFT code, 5 runs (94 atoms): 58 to 127 s each on 16 vCPUs (AMD EPYC).", "rev-vdW-DF2 single point on a slab in our DFT code, with a search for lower electronic states, 3 runs (94 to 97 atoms): 86 to 327 s each on 16 vCPUs (AMD EPYC, Intel Xeon).", "a search for a fragment's poses with the learned potential PET-MAD (93 atoms): 451 s on 16 vCPUs (AMD EPYC).", "a search for a step's saddles with the learned potential PET-MAD, 2 runs (93 to 97 atoms): 467 to 717 s each on 16 vCPUs (AMD EPYC).", "a search for a fragment's poses among spectators with the learned potential PET-MAD (97 atoms): 237 s on 16 vCPUs (AMD EPYC).", "rev-vdW-DF2 search for a saddle and its ends in our DFT code, with the learned potential PET-MAD choosing the steps, 2 runs (97 atoms): 709 to 825 s each on 16 vCPUs (Intel Xeon).", "r²SCAN+rVV10 single point on a slab in our DFT code, with a search for lower electronic states, 2 runs (94 to 97 atoms): 178 to 184 s each on 16 vCPUs (AMD EPYC).", "optB88-vdW single point on a slab in our DFT code, with a search for lower electronic states, 2 runs (94 to 97 atoms): 81 to 166 s each on 16 vCPUs (AMD EPYC, Intel Xeon).", "RPBE single point on a slab in our DFT code, with a search for lower electronic states, 2 runs (94 to 97 atoms): 45 to 59 s each on 16 vCPUs (AMD EPYC).", "rev-vdW-DF2 force constants of an adsorbate by finite differences in our DFT code (97 atoms): 227 s on 16 vCPUs (AMD EPYC)."]}